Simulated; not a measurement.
{"formula": "CsH2PO3Se", "space_group": "Cm", "property": "refractive index and optical absorption", "method": {"name": "r²SCAN by independent particles, moved to HSE06's gap, without excitons, local fields, phonons or spin–orbit coupling", "program": "dft", "known_error": "In our tests on 54 crystals with direct gaps over 1.2 eV, it missed the refractive index measured below the gap by 3% on average, while Abbe numbers were about a quarter too high, and absorption near the edge was often only half the measured."}, "notes": ["Local fields, which are strong in a molecule or a molecular ion, would lower the index most along its bonds, and can halve the birefringence.", "The remaining notes are on the crystal's structure and ground state.", "The gap in r²SCAN is typically 20 to 30% too narrow, by our tests."], "caution": "Some of these results are doubtful; see the notes after them.", "structure": {"cell": {"a": 6.762, "b": 6.632, "c": 6.539, "beta": 104.81}, "sites": [["Cs", "2a", 0, 0, 0], ["H", "4b", 0.1607, 0.2065, 0.5879], ["P", "2a", 0.4912, 0, 0.5219], ["O", "2a", 0.2676, 0, 0.5261], ["O", "4b", 0.0978, 0.3133, 0.6599], ["Se", "2a", 0.5545, 0, 0.2191]], "relaxed_in": "r²SCAN", "starting_structure": "a calculated one from the Open Quantum Materials Database"}, "values": {"refractive_index_at_long_wavelengths": 1.72, "electronic_permittivity": 2.96, "refractive_index_at_589_nm": 1.75, "refractive_index_at_589_nm_by_polarisation": {"at 33° from a": 1.69, "along b": 1.71, "at 19° from c": 1.85}, "birefringence_at_long_wavelengths": 0.141, "birefringence_at_589_nm": 0.153, "abbe_number": 37, "onset_of_direct_absorption_at_1_per_μm_eV": 5.16, "onset_above_band_gap_eV": 0.09, "onset_of_direct_absorption_at_10_per_μm_eV": 6.03, "direct_absorption_at_589_nm_per_μm": 0, "efficiency_of_an_ideal_solar_cell_0.5_μm_thick_by_direct_absorption_percent": 0.0}, "ground_state": {"method": "r²SCAN", "program": "dft", "energy_above_hull_meV_per_atom": 8, "magnetic_order": "none"}, "notes_on_the_results": {"notes": ["Every transition is moved up by 0.64 eV, which makes the least direct gap 5.08 eV, as in HSE06. That is also its band gap, to within 0.02 eV.", "The transition across r²SCAN's least direct gap, at Γ, is weak: its Kane energy 2|p|²/m is 0.94 eV, as a mean over polarisations. The first transition at that point whose mean Kane energy is 1 eV or more lies 0.03 eV higher.", "Some polarisation reaches 1 per μm at 5.11 eV, and at 5.75 eV all of them do, a spread of 0.63 eV. The first polarisation lies along b and the last at 3° from c, 90° apart.", "Up to 12 eV, the mean ε₂, smoothed by 0.1 eV, has peaks of 5.1 at 8.0 eV and 3.9 at 9.1 eV.", "Spin–orbit coupling, which is left out, narrows the least direct gap by 0.10 eV, and may move the onsets by as much.", "The onsets share the error of HSE06's gap. In our tests on crystals other than halides to which it gave 4 to 6 eV, HSE06 missed 14 measured band gaps by 0.4 eV on average, nearly always too narrow, and 28 edges of absorption by as much, either way."]}, "run_times": {"this_property": ["HSE06 single point with band energies (8 atoms, 45 k-points, bands at 5 k-points): 10 s on 16 vCPUs (Intel Xeon).", "r²SCAN single point with independent-particle optics (8 atoms, 147 k-points, 54 bands, k·p interpolation between the k-points): 37 s on 4 vCPUs (Intel Xeon).", "r²SCAN single point with independent-particle optics (8 atoms, 147 k-points, 1 k-point for the optics, 16 empty bands): 18 s on 4 vCPUs (Intel Xeon).", "Together these used 6.3 vCPU-minutes."]}}